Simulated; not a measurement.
{"formula": "CaCoO3", "space_group": "Pnma", "property": "vacancy", "of": {"defect": "Ca vacancy", "charge": 0}, "method": {"name": "r²SCAN+U (U = 2.3 eV on Co) supercell, relaxed in a fixed cell", "program": "dft", "known_error": ""}, "notes": ["The remaining notes are on the crystal's structure and ground state.", "r²SCAN+U can choose the wrong magnetic order, or give one to a crystal that really has none."], "caution": "Some of these results are doubtful; see the notes after them.", "values": {"formation_energy_with_its_atom_put_in_its_element_eV": null, "element_as": null, "change_of_net_moment_muB": null}, "structure": {"cell": {"a": 5.526, "b": 7.441, "c": 5.243}, "sites": [["Ca", "4c", 0.0604, 0.25, 0.4905], ["Co", "4a", 0, 0, 0], ["O", "4c", 0.4767, 0.25, 0.5841], ["O", "8d", 0.1851, 0.5383, 0.727]], "relaxed_in": "r²SCAN+U (U = 2.3 eV on Co)", "starting_structure": "a calculated one from the Open Quantum Materials Database"}, "ground_state": {"method": "r²SCAN+U", "program": "dft", "energy_above_hull_meV_per_atom": 102, "magnetic_order": "antiferromagnetic"}, "notes_on_the_results": {"notes": ["Those differ slightly, which adds to the error of any difference between the runs, and can by itself fail a check.", "Its energy isn't settled. Its run on the final, finer k-points didn't finish, which leaves only its energy on the relaxation's. With the atom put back, the supercell doesn't return to the crystal's state, but stays 0.36 eV above it. In a supercell of 80 atoms that repeats every 9.1 Å, the calculation gave 9.49 eV for the vacancy on Ca, against fcc Ca (space group Fm-3m). Relaxed again without the vacancy, the supercell stays 0.36 eV above the undistorted crystal, so the vacancy is set against the undistorted one, with only 0.05 eV taken off for that. The cell's net moment changed by 1.13 μB. A lone vacancy's energy in this crystal may be very different, so nothing here counts as a value. A learned potential (PET-OMat) gave DFT its first guess.", "The remaining notes are on the crystal's structure and ground state.", "In its magnetic order, a distortion shifts atoms by up to 0.04 Å, which is averaged out in the structure that is given.", "The crystal comes out as a metal with its U, which suits insulators: a U favours moments, and an order of charges or orbitals that would open a gap can be missed."]}, "run_times": {"this_property": ["The learned potential PET-OMat, relaxations of a supercell with a vacancy (79 atoms, 2 defect positions): 85 s on 16 vCPUs (Intel Xeon).", "r²SCAN+U relaxation in a fixed cell, 5 runs (3×3×3 k-mesh, spin-polarised): from 3.8 min (79 atoms, 7 steps) to 16 min (79 atoms, 11 steps) on 16 vCPUs (AMD EPYC), summing to 45 min.", "r²SCAN+U single point, 3 runs (spin-polarised): from 50 s (40 atoms, 54 k-points) to 3.6 min (40 atoms, 384 k-points) on 16 vCPUs (AMD EPYC), summing to 7.3 min.", "r²SCAN+U single point, with its SCF unconverged (79 atoms, 3×3×3 k-mesh, spin-polarised): 27 min on 16 vCPUs (AMD EPYC).", "r²SCAN+U single point, with its SCF unconverged, 3 runs (79 atoms, 192 k-points, spin-polarised): 2.0 to 3.5 h each on 32 vCPUs, summing to 7.8 h.", "r²SCAN+U single point, 2 runs (79 atoms, spin-polarised): 42 min (3×3×3 k-mesh) and 2.1 h (192 k-points) on 32 vCPUs.", "r²SCAN+U single point (80 atoms, 3×3×3 k-mesh, spin-polarised): 21 min on 16 vCPUs (AMD EPYC).", "r²SCAN+U single point, out of memory, 2 runs (79 atoms, 192 k-points, spin-polarised): 29 to 30 s each on 32 vCPUs (Intel Xeon).", "Together these used 369 vCPU-hours.", "Its runs, timed or not, include those on the perfect crystal, but not any shared ones behind its element's energy."]}}